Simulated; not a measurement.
{"formula": "Ag5Se2S", "space_group": "Imm2", "property": "orbital make-up of the electronic states", "method": {"name": "r²SCAN, with Löwdin's projections of the states", "program": "our DFT code", "known_error": "In our tests on 61 crystals, our DFT code and VASP agreed within 0.05 eV on a centre and 1 point on a share nine times in ten, but another choice of orbitals often changes a share by 10 to 60% of itself, and typically moves a centre by 0.1 eV, or by 0.3 for an early metal's d and 0.7 for a metal's p."}, "notes": ["Our DFT code projects the states on free atoms' orbitals, made orthogonal by Löwdin's method, and our own script averages over energy, so counts and shares are approximate.", "A shell's centre is the mean energy of the middle 80% of its filled states, over all its element's atoms, and its marks are the means around their 10% and 90% points. Its count includes its share of the bonds, so a formally empty shell has one too.", "Energies are from the Fermi level, and states are counted down to −12 eV, or −17 for Se 4p and S 3p. A shell may have gaps between its marks, so its centre is a mean and needn't be a level. Weight in a distant band can pull a mark far out, and the centre too.", "Densities of states are of both spins, and are converged to about 5%, except beside narrow peaks and in dips. Those at the Fermi level are averaged over about 0.1 eV, so beside a steep edge they take in its tail.", "The rest of the states lies in shells that aren't named, such as most elements' outer s, or in no orbital, as between the atoms. Most metals' empty p shells aren't projected on, so their neighbours' counts and shares take in part of that weight.", "These states are calculated without spin–orbit coupling, which would split Se 4p."], "values": {"filled_shells": {"Ag 4d": {"electrons_per_atom": 9.8, "centre_eV": -3.71, "lower_mark_eV": -5.0, "upper_mark_eV": -2.1}, "Se 4p": {"electrons_per_atom": 4.8, "centre_eV": -2.92, "lower_mark_eV": -5.3, "upper_mark_eV": -0.4}, "S 3p": {"electrons_per_atom": 4.9, "centre_eV": -3.09, "lower_mark_eV": -5.5, "upper_mark_eV": -0.4}}, "states_at_the_fermi_level_per_eV_per_atom": 0.49, "mean_states_per_eV_per_atom_in_ranges_from_the_fermi_level": {"−1.5 to 0 eV": 0.75, "−0.3 to 0 eV": 0.66, "0 to 0.3 eV": 0.33, "0 to 1.5 eV": 0.092}, "shares_at_the_fermi_level_percent": {"Se 4p": 48, "Ag 4d": 29, "S 3p": 19, "the rest": 4}, "states_at_the_fermi_level_per_eV_per_atom_of_its_element": {"Ag 4d": 0.23, "Se 4p": 0.94, "S 3p": 0.76}}, "structure": {"cell": {"a": 4.429, "b": 12.724, "c": 6.223}, "sites": [["Ag", "2a", 0, 0, 0], ["Ag", "4d", 0, 0.3316, 0.4221], ["Ag", "4d", 0, 0.3319, 0.9092], ["Se", "4d", 0, 0.1528, 0.6682], ["S", "2b", 0, 0.5, 0.6855]], "relaxed_in": "r²SCAN", "starting_structure": "a calculated one from the Alexandria database"}, "ground_state": {"method": "r²SCAN", "program": "our DFT code", "energy_above_hull_meV_per_atom": 58, "magnetic_order": "none"}, "notes_on_the_results": {"notes": ["Within 1.5 eV of the Fermi level the density of states, per eV and atom and averaged over about 0.1 eV, is highest (0.91) at −1.45 eV. Within 1.5 eV of the Fermi level it is lowest (0.002) at +0.70 eV."]}, "run_times": {"this_property": ["Our DFT code, r²SCAN single point with density of states (8 atoms, 9×9×9 k-mesh, 16×16×16 k-mesh for the density of states): 99 s on 16 vCPUs (AMD EPYC)."]}}